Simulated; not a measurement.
{"formula": "Er4PdGa12", "space_group": "Im-3m", "property": "relaxed structure and formation energy", "method": {"name": "r²SCAN", "program": "our DFT code", "known_error": "On compounds of trivalent lanthanides with 4f in the core in our tests, it missed measured volumes by 1.5% and five formation enthalpies by 0.1 eV per atom on average. Its competing phases and elements may have used one too. Put on one zero, their energies agreed within 0.13 meV per atom in nine of ten, but about one magnetic run in fifty ended in another state."}, "notes": ["A learned potential took the relaxation's first steps, and DFT finished it. No distortion of lower symmetry was looked for, except any that an order of spins or orbitals brings, so the crystal may be unstable against one.", "The hull is built from a list of measured and predicted phases of these elements, in the same method. Most of those were relaxed by a learned potential and then loosely by DFT, which in a few left the potential's cell as it was.", "The states at the Fermi level are averaged over about 0.1 eV.", "A label such as Ga1 counts that element's sites, in the structure's order.", "Our list of phases has no other structure of this formula, so none was compared.", "Er is calculated as trivalent, with its 4f electrons held in the core, so their moment and levels are left out. Its PAW file is pslibrary's, regenerated with an added f projector that was set by agreement with VASP.", "Holding 4f in the core leaves false steps in formation energy from one lanthanide to the next. The energy above the hull mostly cancels these steps. A frozen 4f shell overstates the lanthanides' contraction. In our r²SCAN tests against measured cells, insulators' volumes were typically 2% too large with Pr or Nd and 1 to 2% too small with Dy to Tm, against 0.5% too large with Y, La or Lu."], "structure": {"cell": {"a": 8.511}, "sites": [["Er", "8c", 0.25, 0.25, 0.25], ["Pd", "2a", 0, 0, 0], ["Ga", "12d", 0.25, 0, 0.5], ["Ga", "12e", 0.2973, 0, 0]], "relaxed_in": "r²SCAN", "before_relaxation": {"source": "a calculated one from the Materials Project", "space_group": "Im-3m", "cell": {"a": 8.506}, "sites": [["Er", "8c", 0.25, 0.25, 0.25], ["Pd", "2a", 0, 0, 0], ["Ga", "12d", 0.25, 0, 0.5], ["Ga", "12e", 0.2976, 0, 0]]}}, "values": {"formation_energy_eV_per_atom": -0.636, "energy_above_hull_meV_per_atom": 0, "band_gap_eV": 0.0, "states_at_fermi_level_per_eV_per_atom": 0.17, "unenhanced_sommerfeld_coefficient_mJ_per_K2_per_mol_of_atoms": 0.41, "density_g_per_cm3": 8.68, "volume_Å3_per_atom": 18.13, "magnetic_order_without_4f_moments": "none", "dimensions_of_bonding": 3, "is_polar": false, "nearest_neighbours_Å": {"Pd–Ga": 2.53, "Ga–Ga": 2.74, "Er–Ga": 3.01}, "neighbours": {"Er": "12 Ga (6 at 3.01 and 6 at 3.04 Å) [cuboctahedron]", "Pd": "6 Ga at 2.53 Å [octahedron]", "Ga1": "8 Ga (4 at 2.74 and 4 at 3.01 Å) and 4 Er at 3.01 Å [cuboctahedron]", "Ga2": "1 Pd at 2.53 Å, 4 Ga at 2.74 Å and 4 Er at 3.04 Å"}, "shortest_distances_of_other_pairs_Å": {"Er–Pd": 3.69}, "lowest_mixture_of_other_formulas": [{"formula": "Er4Pd3Ga16", "space_group": "P4/mmm", "share_of_atoms": 0.451, "formation_energy_eV_per_atom": -0.599, "structure_is_from": "Alexandria"}, {"formula": "ErGa3", "space_group": "P6_3/mmc", "share_of_atoms": 0.314, "formation_energy_eV_per_atom": -0.559, "structure_is_from": "the Materials Project"}, {"formula": "ErGa2", "space_group": "P6/mmm", "share_of_atoms": 0.235, "formation_energy_eV_per_atom": -0.731, "structure_is_from": "the Materials Project"}], "energy_above_that_mixture_meV_per_atom": -18}, "measured": ["The measured magnetic order is antiferromagnetic, by magnetic measurements, on a single crystal, at low temperature (Cho et al., Journal of Physics: Condensed Matter, 2007). The calculation holds the 4f electrons of Er in the core, and so leaves out their moments.", "The measured Néel temperature is 5.2 K, by magnetic measurements, on a single crystal (Cho et al., Journal of Physics: Condensed Matter, 2007). The calculation holds the 4f electrons of Er in the core, and so leaves out their moments.", "A real order can be non-collinear, or repeat over a longer distance than any of the few arrangements that are calculated."], "notes_on_the_results": {"notes": ["The formation energy is relative to hcp Er (taken without spin, though weak 5d moments would lower it by about 20 meV per atom), fcc Pd (ferromagnetic in r²SCAN, unlike the real metal; the moments lower it by about 10 meV per atom) and α-Ga.", "The ErGa₃ in the mixture lies 14 meV per atom below a measured form, which is in space group Pm-3m (COD 1525486).", "The relaxed crystal is itself among the listed phases, one from the Materials Project, and the Materials Project or the COD lists a sample in its space group.", "No moments survive from a start with parallel spins."]}, "run_times": {"relaxation_and_ground_state": ["The learned potential PET-OMat, first guess at the structure, which DFT may not use (17 atoms): 13 s on 4 vCPUs (AMD EPYC).", "Our DFT code, r²SCAN single point, 4 runs (17 atoms): from 13 s (3×3×3 k-mesh, spin-polarised) to 23 s (5×5×5 k-mesh, spin-polarised, light settings) on 4 vCPUs (AMD EPYC), summing to 68 s.", "Our DFT code, r²SCAN relaxation (17 atoms, 5×5×5 k-mesh, 5 steps): 9 s on 16 vCPUs (AMD EPYC).", "Our DFT code, r²SCAN single point with band energies (17 atoms, 6×6×6 k-mesh, bands at 47 k-points): 14 s on 16 vCPUs (AMD EPYC).", "Together these used 12 vCPU-minutes."]}}